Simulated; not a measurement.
{"formula": "LaNi2", "space_group": "Fd-3m", "property": "dilute substitutional solute", "of": {"solute": "Mn"}, "method": {"name": "r²SCAN supercell, relaxed in a fixed cell and corrected for its strain", "program": "dft", "known_error": "In pure non-magnetic metals, plain r²SCAN missed 22 measured heats of solution by 0.13 eV on average and up to 0.5, 32 changes of volume by 0.6 Å³ and up to 3.8, with transition metals' the worst, and 18 bindings with a vacancy by 0.07 eV and up to 0.2, and all three heats at saturation were 0.3 to 0.7 eV too high; no compound was checked."}, "notes": ["One atom of Mn took the place of one of La or Ni in a supercell of 48 atoms that repeats every 10.3 Å, and the atoms were relaxed in the fixed cell. Each of two unlike sites was calculated."], "structure": {"origin_choice": 2, "cell": {"a": 7.311}, "sites": [["La", "8a", 0.125, 0.125, 0.125], ["Ni", "16d", 0.5, 0.5, 0.5]], "relaxed_in": "r²SCAN", "starting_structure": "a calculated one from the Materials Project"}, "values": {"replaces": "La", "heat_of_solution_from_its_element_eV": 0.0, "chemical_potential_of_the_replaced_atom_for_that_heat_from_its_element_eV": -0.23, "heat_of_solution_at_saturation_eV": 0.28, "change_of_volume_Å3_per_solute_atom": -11.5, "solute_moment_μB": 4.3}, "ground_state": {"method": "r²SCAN", "program": "dft", "energy_above_hull_meV_per_atom": 25, "magnetic_order": "none"}, "notes_on_the_results": {"notes": ["Its heat of solution on La is 0.00 eV, counted from antiferromagnetic δ-Mn (space group Im-3m, lower in r²SCAN than its usual form). By these energies the host lies above a mixture of other phases, and so can't grow in equilibrium. The conditions that those would set stand in for its growth, with a chemical potential, counted from the element at 0 K, of −0.23 eV for La. The heat would be 0.23 eV on Ni. At saturation the heat on La is 0.28 eV, with chemical potentials, counted from the elements at 0 K, of −0.28 eV for Mn and −0.23 eV for La, in equilibrium with solid LaNi from the Materials Project and solid MnNi from the Materials Project. The higher the heat at saturation, the less dissolves. The host lies 25 meV per atom above its competing phases of other formulas, and is taken as level with them for the chemical potentials, which is a convention: setting them by the host and some of those phases could move a heat by many times that much.", "With the Mn on La, relaxing moves the nearest atoms: 12 Ni by 0.06 Å inwards; 4 La by 0.16 Å inwards. The Mn stays on the site, and as nearest neighbours has 12 Ni at 2.97 Å and 4 La at 3.00 Å. By the cell's stress and the host's bulk modulus, each atom of Mn would shrink the crystal by 11.5 Å³, or 71% of a mean atom's volume. For the fixed cell's strain, 0.04 eV has been taken off its energy there. For a large misfit, larger cells changed the heats by up to 0.2 eV in our three tests, and may change them by more. The Mn has a moment of 4.26 μB. A real solute's may fluctuate or be screened, which this calculation can't show, and its size and heat depend on it. The cell has a net moment of 4.93 μB, along the solute's.", "On Ni the Mn would change the volume by +6.5 Å³, has a moment of 3.47 μB, and has 6 Ni at 2.58 Å and 6 La at 3.12 Å.", "No site between the atoms was calculated. Each cell was relaxed again after the Mn had been pushed 0.3 Å off its place, so that no symmetry could hold it. That gained no more than 0.02 eV. A lower form may still have been missed. Zero-point motion and the entropy of vibrations are left out."]}, "run_times": {"this_property": ["Choice of a supercell: 3 s on 16 vCPUs (AMD EPYC).", "r²SCAN single point, 3 runs (6 atoms, 12×12×12 k-mesh): 11 to 16 s each on 4 vCPUs (Intel Xeon), summing to 38 s.", "r²SCAN single point, 4 runs (48 atoms, spin-polarised): from 26 s (3×3×3 k-mesh) to 3.7 min (6×6×6 k-mesh) on 16 vCPUs, summing to 7.2 min.", "r²SCAN relaxation in a fixed cell, 8 runs (48 atoms, 3×3×3 k-mesh): from 16 s (5 steps) to 5.9 min (spin-polarised, 5 steps) on 16 vCPUs, summing to 14 min.", "Together these used 5.7 vCPU-hours.", "Its runs, timed or not, include those on the perfect crystal, but not any shared ones behind its elements' energies and its competing phases."]}}